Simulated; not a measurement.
{"formula": "Ba(OH)I", "space_group": "Pnma", "property": "infrared spectrum", "method": {"name": "r²SCAN+rVV10, from the harmonic vibrations at Γ and the Born charges, with the response to a field in r²SCAN", "program": "dft", "known_error": "In our tests of r²SCAN on 200 measured infrared and Raman lines of 41 crystals, half of the frequencies were within 1.6% and nine in ten within 7%, soft ones worst, but no intensity was compared with a measurement."}, "notes": ["By symmetry, the optical modes are 8Ag + 4B1g + 8B2g + 4B3g, seen in Raman spectra alone; 7B1u + 3B2u + 7B3u, seen in infrared spectra alone; and 4Au, seen in neither.", "Only a few kinds of bond are examined in naming a mode's motion, so it may also stretch others.", "The lines are at their harmonic, transverse frequencies. Stability away from Γ wasn't calculated. Intensities are areas, averaged over directions and for a mole of the formula as it's written. A relative one has the largest as 100, and is null where symmetry forbids the line. Brackets give the direction of the field that is absorbed. Only the main shares of the kinetic energy are given.", "Harmonic stretches of bonds to H lie several per cent above the real ones.", "The values leave out spin–orbit coupling.", "The remaining notes are on the crystal's structure and ground state.", "The gap in r²SCAN+rVV10 is typically 20 to 30% too narrow, by our tests.", "With spin–orbit coupling a gap in r²SCAN+rVV10 is usually too narrow, so it needn't be nearer the real one than the gap without."], "values": {"infrared_active_lines": 17, "strongest_line_cm-1": 493, "its_intensity_km_per_mol": 345, "total_intensity_km_per_mol": 1192, "highest_polar_longitudinal_frequency_cm-1": 3762, "lines": [{"frequency_cm-1": 36, "symmetry": "Ag", "relative_intensity": null, "raman_active": true, "kinetic_energy": "Ba 55%, I 43%"}, {"frequency_cm-1": 37, "symmetry": "B1u (∥ c)", "relative_intensity": 0, "raman_active": false, "kinetic_energy": "Ba 69%, I 22%"}, {"frequency_cm-1": 42, "symmetry": "Au", "relative_intensity": null, "raman_active": false, "kinetic_energy": "Ba 87%"}, {"frequency_cm-1": 46, "symmetry": "B1g", "relative_intensity": null, "raman_active": true, "kinetic_energy": "I 87%"}, {"frequency_cm-1": 49, "symmetry": "Au", "relative_intensity": null, "raman_active": false, "kinetic_energy": "I 97%"}, {"frequency_cm-1": 52, "symmetry": "B3g", "relative_intensity": null, "raman_active": true, "kinetic_energy": "I 100%"}, {"frequency_cm-1": 57, "symmetry": "Ag", "relative_intensity": null, "raman_active": true, "kinetic_energy": "I 92%"}, {"frequency_cm-1": 62, "symmetry": "B2g", "relative_intensity": null, "raman_active": true, "kinetic_energy": "Ba 52%, I 44%"}, {"frequency_cm-1": 62, "symmetry": "B3u (∥ a)", "relative_intensity": 1, "raman_active": false, "kinetic_energy": "I 74%, Ba 25%"}, {"frequency_cm-1": 65, "symmetry": "B3u (∥ a)", "relative_intensity": 0, "raman_active": false, "kinetic_energy": "Ba 58%, I 32%"}, {"frequency_cm-1": 66, "symmetry": "B2u (∥ b)", "relative_intensity": 10, "raman_active": false, "kinetic_energy": "I 55%, Ba 41%"}, {"frequency_cm-1": 72, "symmetry": "B2g", "relative_intensity": null, "raman_active": true, "kinetic_energy": "I 99%"}, {"frequency_cm-1": 80, "symmetry": "B3g", "relative_intensity": null, "raman_active": true, "kinetic_energy": "Ba 95%"}, {"frequency_cm-1": 82, "symmetry": "B1u (∥ c)", "relative_intensity": 8, "raman_active": false, "kinetic_energy": "I 51%, Ba 46%"}, {"frequency_cm-1": 82, "symmetry": "B3u (∥ a)", "relative_intensity": 7, "raman_active": false, "kinetic_energy": "I 48%, Ba 47%"}, {"frequency_cm-1": 83, "symmetry": "B1g", "relative_intensity": null, "raman_active": true, "kinetic_energy": "Ba 82%"}, {"frequency_cm-1": 85, "symmetry": "Ag", "relative_intensity": null, "raman_active": true, "kinetic_energy": "I 62%, Ba 36%"}, {"frequency_cm-1": 86, "symmetry": "B1u (∥ c)", "relative_intensity": 0, "raman_active": false, "kinetic_energy": "I 80%, Ba 20%"}, {"frequency_cm-1": 88, "symmetry": "B2g", "relative_intensity": null, "raman_active": true, "kinetic_energy": "Ba 51%, I 47%"}, {"frequency_cm-1": 117, "symmetry": "Ag", "relative_intensity": null, "raman_active": true, "kinetic_energy": "Ba 93%"}, {"frequency_cm-1": 121, "symmetry": "B2g", "relative_intensity": null, "raman_active": true, "kinetic_energy": "Ba 87%"}, {"frequency_cm-1": 225, "symmetry": "B2g", "relative_intensity": null, "raman_active": true, "kinetic_energy": "O 90%", "motion": "shifts OH groups"}, {"frequency_cm-1": 226, "symmetry": "Ag", "relative_intensity": null, "raman_active": true, "kinetic_energy": "O 91%", "motion": "shifts OH groups"}, {"frequency_cm-1": 238, "symmetry": "B1u (∥ c)", "relative_intensity": 22, "raman_active": false, "kinetic_energy": "O 86%", "motion": "shifts OH groups"}, {"frequency_cm-1": 250, "symmetry": "B3u (∥ a)", "relative_intensity": 13, "raman_active": false, "kinetic_energy": "O 83%", "motion": "shifts OH groups"}, {"frequency_cm-1": 257, "symmetry": "B2u (∥ b)", "relative_intensity": 60, "raman_active": false, "kinetic_energy": "O 87%", "motion": "shifts OH groups"}, {"frequency_cm-1": 257, "symmetry": "Au", "relative_intensity": null, "raman_active": false, "kinetic_energy": "O 87%", "motion": "shifts OH groups"}, {"frequency_cm-1": 266, "symmetry": "Ag", "relative_intensity": null, "raman_active": true, "kinetic_energy": "O 91%", "motion": "shifts OH groups"}, {"frequency_cm-1": 267, "symmetry": "B2g", "relative_intensity": null, "raman_active": true, "kinetic_energy": "O 91%", "motion": "shifts OH groups"}, {"frequency_cm-1": 269, "symmetry": "B1g", "relative_intensity": null, "raman_active": true, "kinetic_energy": "O 94%", "motion": "shifts OH groups"}, {"frequency_cm-1": 269, "symmetry": "B3g", "relative_intensity": null, "raman_active": true, "kinetic_energy": "O 94%", "motion": "shifts OH groups"}, {"frequency_cm-1": 284, "symmetry": "B1u (∥ c)", "relative_intensity": 14, "raman_active": false, "kinetic_energy": "O 86%", "motion": "shifts OH groups"}, {"frequency_cm-1": 296, "symmetry": "B3u (∥ a)", "relative_intensity": 25, "raman_active": false, "kinetic_energy": "O 83%", "motion": "shifts OH groups"}, {"frequency_cm-1": 490, "symmetry": "B3u (∥ a)", "relative_intensity": 42, "raman_active": false, "kinetic_energy": "H 92%", "motion": "turns OH groups"}, {"frequency_cm-1": 493, "symmetry": "B2u (∥ b)", "relative_intensity": 100, "raman_active": false, "kinetic_energy": "H 95%", "motion": "turns OH groups"}, {"frequency_cm-1": 494, "symmetry": "Ag", "relative_intensity": null, "raman_active": true, "kinetic_energy": "H 94%", "motion": "turns OH groups"}, {"frequency_cm-1": 499, "symmetry": "Au", "relative_intensity": null, "raman_active": false, "kinetic_energy": "H 95%", "motion": "turns OH groups"}, {"frequency_cm-1": 500, "symmetry": "B1g", "relative_intensity": null, "raman_active": true, "kinetic_energy": "H 98%", "motion": "turns OH groups"}, {"frequency_cm-1": 502, "symmetry": "B1u (∥ c)", "relative_intensity": 16, "raman_active": false, "kinetic_energy": "H 94%", "motion": "turns OH groups"}, {"frequency_cm-1": 505, "symmetry": "B3g", "relative_intensity": null, "raman_active": true, "kinetic_energy": "H 98%", "motion": "turns OH groups"}, {"frequency_cm-1": 530, "symmetry": "B2g", "relative_intensity": null, "raman_active": true, "kinetic_energy": "H 94%", "motion": "turns OH groups"}, {"frequency_cm-1": 3760, "symmetry": "Ag", "relative_intensity": null, "raman_active": true, "kinetic_energy": "H 94%", "motion": "stretches O–H"}, {"frequency_cm-1": 3761, "symmetry": "B1u (∥ c)", "relative_intensity": 7, "raman_active": false, "kinetic_energy": "H 94%", "motion": "stretches O–H"}, {"frequency_cm-1": 3761, "symmetry": "B3u (∥ a)", "relative_intensity": 17, "raman_active": false, "kinetic_energy": "H 94%", "motion": "stretches O–H"}, {"frequency_cm-1": 3761, "symmetry": "B2g", "relative_intensity": null, "raman_active": true, "kinetic_energy": "H 94%", "motion": "stretches O–H"}]}, "structure": {"cell": {"a": 7.981, "b": 4.481, "c": 11.002}, "sites": [["Ba", "4c", 0.1884, 0.25, 0.0813], ["O", "4c", 0.3676, 0.25, 0.4646], ["H", "4c", 0.285, 0.25, 0.4005], ["I", "4c", 0.4695, 0.25, 0.8195]], "relaxed_in": "r²SCAN+rVV10", "starting_structure": "a calculated one from the Materials Project"}, "ground_state": {"method": "r²SCAN+rVV10", "program": "dft", "energy_above_hull_meV_per_atom": 0, "magnetic_order": "none"}, "notes_on_the_results": {"notes": ["The Born charges, as means over directions and each element's atoms, are 2.65 for Ba, −1.77 for O, 0.35 for H and −1.23 for I. A line's dipole needn't follow from the mean Born charges, since their principal values run from −2.10 to −1.25 for O."]}, "run_times": {"this_property": ["r²SCAN+rVV10 finite-difference Γ-point phonons with their ground state (16 atoms, 30 k-points): 40 s on 16 vCPUs (AMD EPYC).", "r²SCAN DFPT permittivity and Born charges with their ground state (16 atoms, 30 k-points, further k-points of its own for the field's response): 22 s on 16 vCPUs (AMD EPYC).", "Together these used 17 vCPU-minutes."]}}